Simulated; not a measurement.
{"series": "The hop of an interstitial Au in crystals with a gap, at the charge +3", "what_changes": "the host", "about": "These values are gathered from the members' own records, and the series may have further members that aren't given here. A pair of members is compared in the methods that have both. The methods disagree on it if two put it in opposite orders, each by more than any stated margin, and it's otherwise too close to tell if one is within that margin. Signs are counted likewise. A percentage is null where the mean size is within the margin. Agreement between methods doesn't show that they're right.", "quantities": [{"quantity": "the migration volume, in Å³", "methods_and_checks": ["Plane-wave PAW DFT, from supercells' stresses, with each method on its own lattice. This kind missed its check against measurements. The main methods missed five measured migration volumes, all small, by 93% of their mean size on average. Only one was in a host with a gap, germanium, where r²SCAN has the right sign but over twice the size. No saddle's anisotropy was checked. A migration volume can depend on the supercell's size, mostly in oxides and Ge. In r²SCAN a larger supercell changed 13 of 77 migration volumes by over 10% and 0.5 Å³, with a median of 19% among those. Ten of them were among the 32 in oxides, and two among the five in Ge."], "members": [{"member": "anatase TiO2"}, {"member": "bixbyite In2O3"}, {"member": "monoclinic HfO2"}, {"member": "monoclinic ZrO2", "note": "The atom that moves most is Zr."}, {"member": "polar Hf0.5Zr0.5O2 with its cations ordered"}, {"member": "polar orthorhombic HfO2"}, {"member": "rhombohedral LaAlO3"}, {"member": "rutile GeO2"}, {"member": "rutile SnO2", "r²SCAN": 0.0}]}]}